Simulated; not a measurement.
{"formula": "C3H5N2NaO4S", "space_group": "P2_1/c", "property": "orbital make-up of the electronic states", "method": {"name": "r²SCAN+rVV10, with Löwdin's projections of the states", "program": "our DFT code", "known_error": "In our tests on 61 crystals, our DFT code and VASP agreed within 0.05 eV on a centre and 1 point on a share nine times in ten, but another choice of orbitals often changes a share by 10 to 60% of itself, and typically moves a centre by 0.1 eV, or by 0.3 for an early metal's d and 0.7 for a metal's p."}, "notes": ["Our DFT code projects the states on free atoms' orbitals, made orthogonal by Löwdin's method, and our own script averages over energy, so counts and shares are approximate.", "A shell's centre is the mean energy of the middle 80% of its filled states, over all its element's atoms, and its marks are the means around their 10% and 90% points. Its count includes its share of the bonds, so a formally empty shell has one too.", "Energies are from the valence-band top, and states are counted down to −12 eV. A shell may have gaps between its marks, so its centre is a mean and needn't be a level. Weight in a distant band can pull a mark far out, and the centre too.", "The shares of the highest filled and the lowest empty state are means over any states that are degenerate with them. Those within 0.3 eV can differ, since a flatter band nearby can outweigh that state.", "The rest of the states lies in shells that aren't named, such as most elements' outer s, or in no orbital, as between the atoms. Most metals' empty p shells aren't projected on, so their neighbours' counts and shares take in part of that weight.", "The remaining notes are on the crystal's structure and ground state.", "The gap in r²SCAN+rVV10 is typically 20 to 30% too narrow, by our tests."], "caution": "Some of these results are doubtful; see the notes after them.", "structure": {"cell": {"a": 10.268, "b": 6.893, "c": 10.064, "beta": 116.43}, "sites": [["Na", "4e", 0.0058, 0.0168, 0.2644], ["C", "4e", 0.3527, 0.7038, 0.5949], ["C", "4e", 0.4107, 0.7156, 0.0045], ["C", "4e", 0.466, 0.6005, 0.7027], ["O", "4e", 0.0832, 0.7481, 0.9219], ["O", "4e", 0.1528, 0.5483, 0.643], ["O", "4e", 0.1584, 0.2266, 0.9183], ["O", "4e", 0.176, 0.6013, 0.1656], ["N", "4e", 0.4193, 0.125, 0.8251], ["N", "4e", 0.4498, 0.2356, 0.946], ["H", "4e", 0.1517, 0.1721, 1.0041], ["H", "4e", 0.2627, 0.2403, 0.9484], ["H", "4e", 0.3207, 0.0565, 0.7706], ["H", "4e", 0.3556, 0.6254, 0.9079], ["H", "4e", 0.4714, 0.512, 0.793], ["S", "4e", 0.178, 0.7274, 0.58]], "relaxed_in": "r²SCAN+rVV10", "starting_structure": "a measured one from the Crystallography Open Database"}, "values": {"filled_shells": {"C 2p": {"electrons_per_atom": 2.9, "centre_eV": -4.26, "lower_mark_eV": -9.2, "upper_mark_eV": -0.2}, "O 2p": {"electrons_per_atom": 4.9, "centre_eV": -2.79, "lower_mark_eV": -6.5, "upper_mark_eV": -0.6}, "N 2p": {"electrons_per_atom": 3.4, "centre_eV": -4.26, "lower_mark_eV": -9.7, "upper_mark_eV": -0.4}, "H 1s": {"electrons_per_atom": 0.5, "centre_eV": -6.5, "lower_mark_eV": -9.7, "upper_mark_eV": -3.8}, "S 3p": {"electrons_per_atom": 1.5, "centre_eV": -6.6, "lower_mark_eV": -10.9, "upper_mark_eV": -4.5}}, "shares_within_0.3_eV_of_the_valence_band_top_percent": {"C 2p": 40, "O 2p": 36, "N 2p": 22, "the rest": 1}, "shares_within_0.3_eV_of_the_conduction_band_bottom_percent": {"N 2p": 49, "C 2p": 42, "O 2p": 1, "H 1s": 1, "the rest": 7}, "shares_of_the_highest_filled_state_percent": {"C 2p": 53, "O 2p": 25, "N 2p": 22, "the rest": 1}, "shares_of_the_lowest_empty_state_percent": {"N 2p": 50, "C 2p": 41, "the rest": 7}}, "ground_state": {"method": "r²SCAN+rVV10", "program": "our DFT code", "energy_above_hull_meV_per_atom": 185, "magnetic_order": "none"}, "notes_on_the_results": {"notes": ["What a shell has below the lowest energy that is counted, as in the 2s bands of N, O and F, is left out, so its count can be short. That limit may run through a band here, so the marks and centres of S 3p may depend on it.", "The remaining notes are on the crystal's structure and ground state.", "Its volume ends 5% smaller than in the measured structure from which it began. The calculation leaves out thermal and zero-point expansion."]}, "run_times": {"this_property": ["Our DFT code, r²SCAN+rVV10 single point with density of states (64 atoms, 36 k-points, 288-point k-mesh for the density of states): 2.0 min on 16 vCPUs (AMD EPYC)."]}}